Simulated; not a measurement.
{"formula": "Ca2Ni3RuAs4", "space_group": "P-4m2", "property": "band gap", "method": {"name": "HSE06, without phonons or spin–orbit coupling", "program": "dft", "known_error": "In our tests HSE06 closed several narrow gaps, of up to 0.3 eV, and an optical one of 0.75 eV. A zero can also be false where the real crystal has a lower symmetry."}, "notes": ["The run keeps the crystal's symmetry, so it could miss a gap that needs orbitals or charges to order.", "An atomic sphere holds only a third to three quarters of a 4d or 5d ion's spin."], "caution": "Some of these results are doubtful; see the notes after them.", "values": {"band_gap_eV": 0.0, "sizes_of_the_largest_moments_within_atomic_spheres_μB": {"Ni": 0.61, "Ru": 0.26}}, "structure": {"cell": {"a": 4.127, "c": 9.684}, "sites": [["Ca", "2g", 0, 0.5, 0.2582], ["Ni", "1a", 0, 0, 0], ["Ni", "2g", 0, 0.5, 0.6204], ["Ru", "1b", 0.5, 0.5, 0], ["As", "1c", 0.5, 0.5, 0.5], ["As", "1d", 0, 0, 0.5], ["As", "2g", 0, 0.5, 0.8627]], "relaxed_in": "r²SCAN", "starting_structure": "a calculated one from the Alexandria database"}, "ground_state": {"method": "r²SCAN", "program": "dft", "energy_above_hull_meV_per_atom": 35, "band_gap_eV": 0.0, "magnetic_order": "ferromagnetic", "kind_of_order_is_decided_in_this_method": false}, "notes_on_the_results": {"notes": ["Neither spin has a gap at the Fermi level in HSE06.", "HSE06's run for the gap ends with other moments than the ground state's: the net moment per formula unit goes from 0.67 to 0.97 μB.", "The remaining notes are on the crystal's structure and ground state.", "The magnetic order is undecided, since the lowest states are too close to rank with confidence. DFT often gives a metal weak moments that the real one lacks, so this one's may not be real."]}, "run_times": {"this_property": ["HSE06 single point with band energies (10 atoms, 147 k-points, bands at 9 k-points, spin-polarised): 2.4 min on 16 vCPUs (AMD EPYC).", "HSE06 single point (10 atoms, 147 k-points, spin-polarised): 91 s on 16 vCPUs (AMD EPYC).", "Together these used 62 vCPU-minutes."]}}